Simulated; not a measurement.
{"formula": "C8H14CoO12", "space_group": "P-1", "property": "band gap", "method": {"name": "HSE06, without phonons or spin–orbit coupling", "program": "dft", "known_error": "In our tests on 44 magnetic insulators of 3d metals, HSE06 missed the measured gap, mostly an edge of absorption, by 0.7 eV on average, and was usually too wide."}, "notes": ["The least direct gap is taken within one spin.", "Excitations within a partly filled d shell can absorb light far below this gap.", "Coordinates of k are in the reciprocal axes of the conventional cell.", "The remaining notes are on the crystal's structure and ground state.", "r²SCAN+U+rVV10 can choose the wrong magnetic order, or give one to a crystal that really has none."], "caution": "The crystal's structure or ground state is in some doubt; see the notes after the results.", "values": {"band_gap_eV": 3.14, "gap_type": "indirect, but nearly direct", "valence_top_at": "zone-boundary point k = (0, 0.5, 0)", "conduction_bottom_at": "Γ", "least_direct_gap_eV": 3.15, "least_direct_gap_at": "Γ", "sizes_of_the_largest_moments_within_atomic_spheres_μB": {"Co": 2.64}}, "structure": {"cell": {"a": 5.053, "b": 7.164, "c": 9.045, "alpha": 107.29, "beta": 106.59, "gamma": 90.17}, "sites": [["Co", "1a", 0, 0, 0], ["H", "2i", 0.2069, 0.7484, 0.2969], ["H", "2i", 0.2127, 0.3475, 0.013], ["H", "2i", 0.2887, 0.3867, 0.5394], ["H", "2i", 0.3382, 0.7353, 0.0303], ["H", "2i", 0.3216, 0.3247, 0.1881], ["H", "2i", 0.3542, 0.9151, 0.5763], ["H", "2i", 0.5182, 0.9321, 0.1379], ["C", "2i", 0.0223, 0.8256, 0.654], ["C", "2i", 0.0774, 0.7252, 0.3683], ["C", "2i", 0.1596, 0.8221, 0.528], ["C", "2i", 0.1696, 0.4151, 0.7328], ["O", "2i", 0.1429, 0.9391, 0.7947], ["O", "2i", 0.2018, 0.486, 0.8799], ["O", "2i", 0.2031, 0.2786, 0.3808], ["O", "2i", 0.2536, 0.2526, 0.0732], ["O", "2i", 0.3369, 0.86, 0.1123], ["O", "2i", 0.3456, 0.465, 0.6671]], "relaxed_in": "r²SCAN+U+rVV10 (U = 2.3 eV on Co)", "starting_structure": "a measured one from the Crystallography Open Database"}, "ground_state": {"method": "r²SCAN+U+rVV10", "program": "dft", "energy_above_hull_meV_per_atom": 120, "band_gap_eV": 2.19, "magnetic_order": "ferromagnetic", "kind_of_order_is_decided_in_this_method": false}, "notes_on_the_results": {"notes": ["Both edges belong to the minority spin.", "The remaining notes are on the crystal's structure and ground state.", "Its volume ends 7% smaller than in the measured structure from which it began. The calculation leaves out thermal and zero-point expansion.", "The magnetic order is undecided, since the lowest states are too close to rank with confidence."]}, "run_times": {"this_property": ["HSE06 single point with band energies (35 atoms, 36 k-points, bands at 6 k-points, spin-polarised): 80 s on 16 vCPUs (AMD EPYC)."]}}